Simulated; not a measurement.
{"formula": "RuOBrCl", "space_group": "Imm2", "property": "Mössbauer parameters", "of": {"nucleus": "99Ru"}, "method": {"name": "r²SCAN+rVV10", "program": "dft", "known_error": "In our tests its isomer shifts missed 11 measured ones by 0.06 mm/s on average, of a range of 1.9."}, "notes": ["The parameters are for atoms at rest. Velocities are for the γ ray of 89.4 keV. The coupling is eQVzz, for the excited level's tabulated quadrupole moment Q of +231 mb (Stone, IAEA, INDC(NDS)-0833, 2021).", "The hyperfine field rests on the calculated magnetic order, leaves out its orbital and dipolar parts, which can be as large, and isn't given as a value. In our tests on two oxides, with parallel spins, it was 0.9 and 2.9 times the measured one.", "The isomer shift is against Ru metal, from the density at the nucleus by a straight line that is fitted to the measured shifts of 11 sites. Four of those are complex ions, which we calculated in salts of our own choice. We haven't compared this nucleus's calculated couplings with measured ones.", "The gradients are those of the magnetic state, whose order, uneven filling of the orbitals or slight distortion can give a site a gradient or an asymmetry that the structure's symmetry forbids.", "The gradient at Ru depends on how its open d shell is filled, which spin–orbit coupling, left out here, can change. In our tests on four salts of Fe with nearly degenerate d orbitals, the splittings were mostly 1.6 to 3 times too large.", "The remaining notes are on the crystal's structure and ground state.", "Without a U, the gap in r²SCAN+rVV10 of a compound with moments on an open d shell can be several times too narrow.", "r²SCAN+rVV10 can choose the wrong magnetic order, or give one to a crystal that really has none."], "caution": "The crystal's structure or ground state is in some doubt; see the notes after the results.", "structure": {"cell": {"a": 3.623, "b": 3.67, "c": 11.656}, "sites": [["Ru", "2a", 0, 0, 0], ["O", "2b", 0, 0.5, 0.001], ["Br", "2b", 0, 0.5, 0.3514], ["Cl", "2b", 0, 0.5, 0.6375]], "relaxed_in": "r²SCAN+rVV10", "starting_structure": "a calculated one from the Open Quantum Materials Database"}, "values": {"sites": {"Ru": {"isomer_shift_mm_per_s": -0.32, "quadrupole_coupling_mm_per_s": -0.68, "Vzz_1e21_V_per_m2": -8.83, "asymmetry": 0.2, "Vzz_axis": "along b (towards a neighbouring O)", "contact_hyperfine_field_T": null}}}, "ground_state": {"method": "r²SCAN+rVV10", "program": "dft", "energy_above_hull_meV_per_atom": 3, "magnetic_order": "antiferromagnetic"}, "notes_on_the_results": {"notes": ["At Ru the calculation gives a contact hyperfine field of size 18.3 T.", "By Löwdin's projections, Ru's d orbitals hold 6.55 electrons, and dxy + dx²−y² − (dxz + dyz)/2 − dz² is +0.63, with z along the axis of Vzz. These counts move charge from anions to cations, so they compare only between sites with like neighbours, and to about 0.03 electron. A positive imbalance makes Vzz more positive, but uneven p orbitals, which aren't counted, often outweigh it.", "The remaining notes are on the crystal's structure and ground state.", "The ground state leaves out spin–orbit coupling, which is strong on Ru, and can change or remove the moments, and with them the order and any gap."]}, "run_times": {"this_property": ["r²SCAN+rVV10 single point with electric field gradients (8 atoms, 288 k-points, spin-polarised): 46 s on 16 vCPUs (Intel Xeon).", "r²SCAN+rVV10 single point (8 atoms, 288 k-points, spin-polarised): 30 s on 16 vCPUs (Intel Xeon).", "Together these used 20 vCPU-minutes."]}}